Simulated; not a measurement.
{"title": "H* + H* → H₂(g), at the two atoms of one dimer (Si–H and Si–H) on H-covered Si(001)-2×1, with one P atom in the nearest like top site that isn't bonded to the site", "sort": "recombinative desorption", "process": "epitaxy on Si from the vapour, or its doping, pretreatment or contamination", "equation": "H* + H* → H₂(g)", "surface": "H-covered Si(001)-2×1, with one P atom in the nearest like top site that isn't bonded to the site: rows of dimers, eight to a cell. Each dangling bond bears H, except on P. The site is the two atoms of one dimer (Si and Si), which each bear H. In the equation, * marks a group on the surface.", "series": [{"series": "recombinative desorption, as a guest atom changes (reaction: H* + H* → H₂(g); crystal: Si; face: (001)-2×1; cover of the other sites: H; at the two atoms of one dimer (Si–H and Si–H))", "what_changes": "a guest atom", "here": "with one P atom in the nearest like top site that isn't bonded to the site"}, {"series": "recombinative desorption, as the cover of the other sites changes (reaction: H* + H* → H₂(g); crystal: Si; face: (001)-2×1; a guest atom: with one P atom in the nearest like top site that isn't bonded to the site; at the two atoms of one dimer (Si–H and Si–H))", "what_changes": "the cover of the other sites", "here": "H"}, {"series": "recombinative desorption, as the reaction changes (crystal: Si; face: (001)-2×1; cover of the other sites: H; site: the two atoms of one dimer; a guest atom: with one P atom in the nearest like top site that isn't bonded to the site)", "what_changes": "the reaction", "here": "H* + H* → H₂(g), at the two atoms of one dimer (Si–H and Si–H)"}, {"series": "recombinative desorption, as the site changes (reaction: H* + H* → H₂(g); crystal: Si; face: (001)-2×1; cover of the other sites: H; a guest atom: with one P atom in the nearest like top site that isn't bonded to the site)", "what_changes": "the site", "here": "at the two atoms of one dimer (Si–H and Si–H)"}], "method": {"slab": "The slab has 7 atomic layers, and was built at the bulk's r²SCAN+rVV10 lattice constants. Its lowest two layers are held, as is the underside's ending of H. The top's reconstruction and cover were chosen, and weren't tested against others. For this record DFT relaxed all but the 64 held atoms of the slab's 159 (Si₁₁₁PH₄₇), in a periodic cell of 15.37 by 15.37 Å at 90° (2.36 nm²) that is 25 Å high.", "dft": "Plane-wave PAW DFT in our DFT code, with a cutoff of 510 eV (around which the plane waves fade out), the single k-point (0.25, 0.25), Gaussian smearing of 0.02 eV and a dipole correction. Each gas is one molecule in a box, at the same cutoff. Structures were converged on r²SCAN+rVV10's own forces, to 0.03 eV/Å unless a doubt says otherwise, by our optimiser, in which a learned potential only chooses the next point. Each energy is then a single point with a search for lower electronic states, magnetic ones included. The values in HSE06-D3(BJ), rev-vdW-DF2 and RPBE are such single points on r²SCAN+rVV10's structures, and not those methods' own minima or saddles. RPBE has no dispersion term, so can put a state that dispersion binds, as it does a large adsorbed molecule, far too high.", "search": "Paths were searched with the potential PET-MAD (PET-MAD-S 1.6, learned from r²SCAN without spin), with D3(BJ) added. From 3 choices of reacting atoms it relaxed 95 poses with the bonds half made, tried to climb from 3 of them to saddles, and drove the bonds from 10 other starts, and found 13 paths, repeats included. 2 of the lowest paths were then tried in DFT. The record gives one that runs downhill from the gas if there is one, and otherwise the lowest, preferring those without side reactions. Each saddle has a negative curvature in DFT, and was followed down on both sides. A lower path, or another reaction altogether, may exist.", "zero_point_terms": "They are harmonic, from the vibrations of 8 atoms at and around the reacting bonds, with all the others held. Each is for r²SCAN+rVV10's own states, and needn't suit a method whose value is between others."}, "known_errors": ["This sort of step missed our check against measurements. Against 6 measured barriers to the desorption of H₂ from Si, Ge and diamond, and of HCl and HBr from Ge, with zero-point terms added and the lowest of our mechanisms for each, r²SCAN+rVV10 was off by 0.33 eV on average (15% of their mean size), and too high in 4. On the same structures the error was 0.34 eV (15%) in HSE06-D3(BJ), 0.43 eV (19%) in rev-vdW-DF2, 0.49 eV (21%) in RPBE. Of 8 differences over 0.3 eV between those cases, r²SCAN+rVV10 had the right sign in 8, and was off by 0.63 eV (39%) on average. Most of the references rest on desorption peaks with an assumed prefactor, and are uncertain by about 15%. The largest misses, on diamond, are each for one mechanism. ", "In 94 random steps of this kind, a second search with two to four times the tries found a path more than 0.1 eV lower, or one with no barrier, in 6, where barriers averaged 1.0 eV. Six slower ones hadn't ended, and neither search can find a mechanism that wasn't among its routes.", "On our structures, mostly of non-metals, VASP's single points repeated 133 of r²SCAN+rVV10's barriers to 0.008 eV on average (1% of their mean size), and 159 reaction energies to 0.012 eV (1%). A finer k-mesh moved such values by under 0.01 eV on average (under 1%), and by 0.17 eV at most.", "Energies are electronic ones, extrapolated to no smearing, with no zero-point, thermal or entropy terms and no spin–orbit coupling. They hold for this slab and coverage, and the slab's size wasn't varied for this case."], "reacting_bonds": {"site_and_mechanism": "the two groups join and leave", "bonds_to_form": ["H158–H159"], "bonds_to_break": ["Si11–H158", "Si12–H159"], "pairs_that_the_search_drew_together": ["Si12–H158"]}, "outcome": "One saddle was found on the path.", "values": [{"quantity": "barrier", "definition": "The energy of the saddle less that of the surface before the step.", "eV": {"r²SCAN+rVV10": 2.68, "HSE06-D3(BJ)": 2.64, "rev-vdW-DF2": 2.51, "RPBE": 2.53}, "agreement": "The slab's 3 methods with dispersion span 0.17 eV, or 6% of r²SCAN+rVV10's value.", "zero_point_term_to_add_eV": {"r²SCAN+rVV10": -0.09}}, {"quantity": "reverse barrier", "definition": "The energy of the saddle less that of the path's end.", "eV": {"r²SCAN+rVV10": 0.52, "HSE06-D3(BJ)": 0.54, "rev-vdW-DF2": 0.62, "RPBE": 0.67}, "agreement": "The slab's 3 methods with dispersion span 0.10 eV, or 19% of r²SCAN+rVV10's value.", "zero_point_term_to_add_eV": {"r²SCAN+rVV10": 0.02}}, {"quantity": "reaction energy", "definition": "The energy of the products apart less that of the surface before the step. It's negative where the step releases energy. The surface after is the lowest of 3 relaxed forms.", "eV": {"r²SCAN+rVV10": 2.2, "HSE06-D3(BJ)": 2.18, "rev-vdW-DF2": 1.95, "RPBE": 1.84}, "agreement": "The slab's 3 methods with dispersion agree on the sign, and span 0.25 eV, or 11% of r²SCAN+rVV10's value. RPBE, without dispersion, has the same sign as r²SCAN+rVV10.", "zero_point_term_to_add_eV": {"r²SCAN+rVV10": -0.16}}, {"quantity": "reaction energy before anything leaves", "definition": "The energy of the path's end less that of the surface before the step.", "eV": {"r²SCAN+rVV10": 2.16, "HSE06-D3(BJ)": 2.1, "rev-vdW-DF2": 1.89, "RPBE": 1.85}, "agreement": "The slab's 3 methods with dispersion agree on the sign, and span 0.27 eV, or 13% of r²SCAN+rVV10's value. RPBE, without dispersion, has the same sign as r²SCAN+rVV10.", "zero_point_term_to_add_eV": {"r²SCAN+rVV10": -0.11}}, {"quantity": "desorption energy of what leaves", "definition": "The energy of the products apart less that of the path's end. It includes the surface's relaxation afterwards, and no barrier to it was searched for.", "eV": {"r²SCAN+rVV10": 0.04, "HSE06-D3(BJ)": 0.08, "rev-vdW-DF2": 0.06, "RPBE": -0.02}, "agreement": "The slab's 3 methods with dispersion agree on the sign, and span 0.04 eV.", "zero_point_term_to_add_eV": {"r²SCAN+rVV10": -0.05}}], "rate_constants": {"about": "log₁₀ of rates in s⁻¹ over one saddle at one site, by harmonic transition-state theory. Each takes its method's energies, and r²SCAN+rVV10's quantum vibrations of the atoms that the zero-point terms cover, with those under 50 cm⁻¹ raised to that. The spread is that of the methods with dispersion. It isn't the whole error, since tunnelling, other paths, anharmonic motion and the other atoms' entropy are left out. None is given where a barrier is too low for the theory, or from a molecule that the method binds by under 3kT. They haven't been checked against measurements, and aren't rates of growth or etching.", "tables": [{"of": "From the surface before the step over the saddle.", "rates": [{"celsius": 400, "log10_per_second": {"r²SCAN+rVV10": -6.2, "HSE06-D3(BJ)": -5.9, "rev-vdW-DF2": -4.9, "RPBE": -5.1}, "spread_in_decades": 1.3}, {"celsius": 600, "log10_per_second": {"r²SCAN+rVV10": -1.7, "HSE06-D3(BJ)": -1.4, "rev-vdW-DF2": -0.7, "RPBE": -0.8}, "spread_in_decades": 1.0}, {"celsius": 800, "log10_per_second": {"r²SCAN+rVV10": 1.2, "HSE06-D3(BJ)": 1.4, "rev-vdW-DF2": 1.9, "RPBE": 1.9}, "spread_in_decades": 0.7}, {"celsius": 1000, "log10_per_second": {"r²SCAN+rVV10": 3.1, "HSE06-D3(BJ)": 3.3, "rev-vdW-DF2": 3.8, "RPBE": 3.7}, "spread_in_decades": 0.7}]}]}, "notes": ["HSE06-D3(BJ)'s values are less sure, since the program warned of the path's end (dispersion reference change)."], "states": {"about": "All of these are r²SCAN+rVV10's, unless a key names another method. An atom's number is its place in the cell, and a bonded neighbour is any atom within about 1.3 times the sum of the covalent radii, which at a saddle can be a mere contact. Energies count from the surface before the step, with any arriving gas far away. An imaginary wavenumber is from DFT's curvature along a direction that the optimiser's model gave, so its size is a lower limit. Stiff vibrations are the harmonic ones above 1300 cm⁻¹, of the atoms around the reacting bonds alone. Bader's charges are left out where their basins were doubtful, and on a slab with covalent bonds between like atoms, where their signs can mislead. Löwdin's are on another scale, and are too positive by the electrons that their orbitals miss, as their mean shows. A slab's gap and edges are those of the whole thin slab at its k-points, surface states and underside included, so they aren't the material's own. Those points omit Γ, so they can overstate even the slab's gap, and serve only to compare states. Where a molecule has no bound empty level, its LUMO is a state of its box. The dipole is the whole cell's, and is positive where its positive end is on top.", "in_order": [{"state": "the surface before the step", "is": "a minimum", "energy_eV": 0.0, "lengths_Å": {"H158–H159": 3.49, "Si11–H158": 1.49, "Si12–H159": 1.49, "Si12–H158": 3.26}, "stiff_vibrations_per_cm": [2156, 2162], "bonded_neighbours_Å": {"Si11": "H158 1.49, Si27 2.37, Si23 2.38, Si12 2.41", "Si12": "H159 1.49, Si24 2.35, Si28 2.36, Si11 2.41", "H158": "Si11 1.49", "H159": "Si12 1.49"}, "loewdin_charges_e": {"Si11": 0.14, "Si12": 0.15, "H158": -0.04, "H159": -0.04, "mean of all atoms": 0.04}, "gap_eV": {"r²SCAN+rVV10": 1.94, "HSE06-D3(BJ)": 2.4}, "band_edges_from_the_vacuum_eV": {"r²SCAN+rVV10": {"highest_filled": -5.41, "lowest_empty": -3.47}, "HSE06-D3(BJ)": {"highest_filled": -5.66, "lowest_empty": -3.26}}, "dipole_e_Å": 0.13}, {"state": "the path's start", "is": "a minimum", "energy_eV": 0.0, "lengths_Å": {"H158–H159": 3.48, "Si11–H158": 1.49, "Si12–H159": 1.49, "Si12–H158": 3.26}}, {"state": "the saddle", "is": "a saddle", "energy_eV": 2.68, "lengths_Å": {"H158–H159": 0.96, "Si11–H158": 2.13, "Si12–H159": 1.69, "Si12–H158": 1.72}, "angles_deg": {"Si11–H158–H159": 149, "Si12–H159–H158": 76}, "imaginary_wavenumber_per_cm": 826, "stiff_vibrations_per_cm": [1466, 1896], "bonded_neighbours_Å": {"Si11": "Si23 2.40, Si27 2.40, Si12 2.41", "Si12": "H159 1.69, H158 1.72, Si24 2.34, Si28 2.34, Si11 2.41", "H158": "H159 0.96, Si12 1.72", "H159": "H158 0.96, Si12 1.69"}, "loewdin_charges_e": {"Si11": -0.23, "Si12": 0.26, "H158": 0.16, "H159": 0.05, "mean of all atoms": 0.04}, "gap_eV": {"r²SCAN+rVV10": 1.6, "HSE06-D3(BJ)": 2.0}, "dipole_e_Å": 0.16}, {"state": "the path's end", "is": "a minimum", "energy_eV": 2.16, "lengths_Å": {"H158–H159": 0.74, "Si11–H158": 4.09, "Si12–H159": 3.22, "Si12–H158": 3.08}, "stiff_vibrations_per_cm": [4382], "bonded_neighbours_Å": {"Si11": "Si12 2.30, Si27 2.39, Si23 2.39", "Si12": "Si11 2.30, Si24 2.32, Si28 2.33", "H158": "H159 0.74", "H159": "H158 0.74"}, "loewdin_charges_e": {"Si11": -0.15, "Si12": 0.23, "H158": 0.04, "H159": 0.04, "mean of all atoms": 0.04}, "gap_eV": {"r²SCAN+rVV10": 1.21, "HSE06-D3(BJ)": 1.6}, "dipole_e_Å": 0.09}, {"state": "the surface after the step", "is": "a minimum", "bonded_neighbours_Å": {"Si11": "Si12 2.29, Si27 2.39, Si23 2.39", "Si12": "Si11 2.29, Si24 2.32, Si28 2.33"}, "loewdin_charges_e": {"Si11": -0.14, "Si12": 0.21, "mean of all atoms": 0.04}, "gap_eV": {"r²SCAN+rVV10": 1.15, "HSE06-D3(BJ)": 1.53}, "band_edges_from_the_vacuum_eV": {"r²SCAN+rVV10": {"highest_filled": -5.15, "lowest_empty": -4.0}, "HSE06-D3(BJ)": {"highest_filled": -5.33, "lowest_empty": -3.8}}, "dipole_e_Å": 0.07}, {"state": "the leaving gas", "is": "a molecule of H₂", "lengths_Å": {"H158–H159": 0.74}, "stiff_vibrations_per_cm": [4431], "bonded_neighbours_Å": {"H158": "H159 0.74", "H159": "H158 0.74"}, "loewdin_charges_e": {"H158": 0.04, "H159": 0.04, "mean of all atoms": 0.04}, "homo_lumo_gap_eV": {"r²SCAN+rVV10": 10.91, "HSE06-D3(BJ)": 11.49}}]}, "structures": {"about": "Positions in Å of the reacting groups and the atoms that hold them, with the vacuum along +z. The slab is periodic in its plane, so two bonded atoms may be printed a cell apart. The minima and saddles are r²SCAN+rVV10's.", "the path's start": "Si11 8.39 7.64 14.98; Si12 10.80 7.68 14.98; Si23 7.84 5.68 13.75; Si24 11.39 5.76 13.76; Si27 7.79 9.59 13.77; Si28 11.42 9.61 13.77; H158 7.85 7.63 16.37; H159 11.34 7.67 16.38", "the saddle": "Si11 8.25 7.63 15.19; Si12 10.60 7.68 14.65; Si23 7.85 5.74 13.78; Si24 11.40 5.69 13.73; Si27 7.80 9.54 13.81; Si28 11.42 9.68 13.74; H158 10.07 7.66 16.29; H159 11.03 7.67 16.28", "the path's end": "Si11 8.25 7.63 15.18; Si12 10.45 7.68 14.53; Si23 7.85 5.73 13.78; Si24 11.40 5.71 13.75; Si27 7.80 9.54 13.81; Si28 11.42 9.66 13.77; H158 11.72 7.63 17.34; H159 12.41 7.65 17.08"}, "run_times": ["relaxations with the learned potential PET-MAD and D3(BJ) (159 atoms): 29 s on 8 vCPUs (AMD EPYC).", "search for the step's paths with the learned potential PET-MAD and D3(BJ) (159 atoms): 931 s on 16 vCPUs (AMD EPYC).", "r²SCAN+rVV10 relaxation in our DFT code, with the learned potential PET-MAD choosing the steps, 4 runs (157 to 159 atoms): 49 to 84 s each on 16 vCPUs (AMD EPYC).", "r²SCAN+rVV10 single point in our DFT code, with a search for lower electronic states, 8 runs (157 to 159 atoms): 86 to 273 s each on 16 vCPUs (AMD EPYC).", "r²SCAN+rVV10 search for saddles and their ends in our DFT code, with the learned potential PET-MAD choosing the steps (159 atoms): 1,169 s on 16 vCPUs (AMD EPYC).", "r²SCAN+rVV10 relaxation of a molecule in our DFT code, with the learned potential PET-MAD choosing the steps (2 atoms): 18 s on 8 vCPUs (AMD EPYC).", "r²SCAN+rVV10 single point of a molecule in our DFT code, with a search for lower electronic states (2 atoms): 25 s on 8 vCPUs (AMD EPYC).", "rev-vdW-DF2 single point of a molecule in our DFT code, with a search for lower electronic states (2 atoms): 15 s on 8 vCPUs (AMD EPYC).", "RPBE single point of a molecule in our DFT code, with a search for lower electronic states (2 atoms): 8 s on 8 vCPUs (AMD EPYC).", "HSE06-D3(BJ) single point of a molecule in our DFT code, with a search for lower electronic states (2 atoms): 8 s on 8 vCPUs (AMD EPYC).", "rev-vdW-DF2 single point in our DFT code, with a search for lower electronic states (159 atoms): 75 s on 16 vCPUs (AMD EPYC).", "RPBE single point in our DFT code, with a search for lower electronic states (159 atoms): 48 s on 16 vCPUs (AMD EPYC).", "HSE06-D3(BJ) single point in our DFT code, with a search for lower electronic states (159 atoms): 19 s on one H200.", "rev-vdW-DF2 single points on 3 structures in our DFT code, with a search for lower electronic states (159 atoms): 305 s on 16 vCPUs (Intel Xeon).", "RPBE single points on 3 structures in our DFT code, with a search for lower electronic states (159 atoms): 128 s on 16 vCPUs (AMD EPYC).", "HSE06-D3(BJ) single points on 3 structures in our DFT code, with a search for lower electronic states (159 atoms): 63 s on one H200.", "r²SCAN+rVV10 force constants by finite differences in our DFT code, 4 runs (157 to 159 atoms): 310 to 592 s each on 16 vCPUs (AMD EPYC).", "r²SCAN+rVV10 force constants by finite differences in our DFT code (2 atoms): 19 s on 8 vCPUs (AMD EPYC)."]}